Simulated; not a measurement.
{"formula": "Mg2FeH6", "space_group": "Fm-3m", "property": "spin–orbit splittings at the band edges", "method": {"name": "r²SCAN with spin–orbit coupling", "program": "dft", "known_error": "In our tests on 11 semiconductors with no atom heavier than tellurium, r²SCAN's split-off energies were typically 5% under the measured ones (in Carrier and Wei, arXiv:cond-mat/0403409), while its gaps are usually too narrow, and its spin splittings have had only one test against measurement (Sakano et al., arXiv:1205.3005)."}, "notes": ["The bands, and so the gap, were made self-consistent with spin–orbit coupling, with no atom moved.", "The crystal has an inversion, which with time reversal keeps every level twofold, so no band's spins are split.", "The remaining notes are on the crystal's structure and ground state.", "The gap in r²SCAN is typically 20 to 30% too narrow, by our tests."], "structure": {"cell": {"a": 6.359}, "sites": [["Mg", "8c", 0.25, 0.25, 0.25], ["Fe", "4a", 0, 0, 0], ["H", "24e", 0.243, 0, 0]], "relaxed_in": "r²SCAN", "starting_structure": "a measured one, of the deuterated compound, from the Crystallography Open Database"}, "values": {"r²SCAN_gap_without_the_coupling_eV": 2.48, "r²SCAN_gap_with_the_coupling_eV": 2.45, "valence_top_at": "X", "conduction_bottom_at": "X", "valence_spin_splitting_meV": 0, "valence_spin_splitting_coefficient_α_eV_Å": 0, "conduction_spin_splitting_meV": 0, "conduction_spin_splitting_coefficient_α_eV_Å": 0}, "ground_state": {"method": "r²SCAN", "program": "dft", "energy_above_hull_meV_per_atom": 0, "magnetic_order": "none"}, "notes_on_the_results": {"notes": ["Without the coupling, neither edge is a threefold level that lies clear of the other bands, so no split-off energy is given."]}, "run_times": {"this_property": ["r²SCAN+SOC single point with band energies (9 atoms, 5×5×5 k-mesh, with a search for the band edges over many further k-points): 3 s on 16 vCPUs (AMD EPYC)."]}}